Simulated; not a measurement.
{"formula": "Rb2Sn2SbAs", "space_group": "P3m1", "property": "Mössbauer parameters", "of": {"nucleus": "121Sb"}, "method": {"name": "r²SCAN+rVV10", "program": "dft", "known_error": "In our tests its isomer shifts missed 16 measured ones by 0.5 mm/s on average, and its quadrupole couplings missed 83 measured ones of various elements, three of them Sb's, by 10% in the median."}, "notes": ["The parameters are for atoms at rest. Velocities are for the γ ray of 37.13 keV. The coupling is eQVzz, for the ground level's tabulated quadrupole moment Q of −543 mb (Stone, IAEA, INDC(NDS)-0833, 2021).", "The isomer shift is against InSb, from the density at the nucleus by a straight line that is fitted to the measured shifts of 16 sites. In our tests that line put InSb itself at +0.47 mm/s, and not at zero. How well it ranks similar crystals hasn't been tested.", "Spin–orbit coupling is left out, which can move the gradients at and beside Sn and Sb. In our tests it moved some heavy elements' by next to nothing, and Bi's in Bi₂Se₃ by over half."], "caution": "The crystal's structure or ground state is in some doubt; see the notes after the results.", "values": {"sites": {"Sb": {"isomer_shift_mm_per_s": -0.14, "quadrupole_coupling_mm_per_s": 4.47, "Vzz_1e21_V_per_m2": -10.2, "asymmetry": 0, "Vzz_axis": "along c"}}}, "structure": {"cell": {"a": 4.293, "c": 13.374}, "sites": [["Rb", "1a", 0, 0, 0], ["Rb", "1b", "1/3", "2/3", 0.4823], ["Sn", "1c", "2/3", "1/3", 0.2713], ["Sn", "1c", "2/3", "1/3", 0.7877], ["Sb", "1a", 0, 0, 0.6795], ["As", "1b", "1/3", "2/3", 0.1773]], "relaxed_in": "r²SCAN+rVV10", "starting_structure": "a calculated one from the Open Quantum Materials Database"}, "ground_state": {"method": "r²SCAN+rVV10", "program": "dft", "energy_above_hull_meV_per_atom": 13, "magnetic_order": "none"}, "notes_on_the_results": {"notes": ["By Löwdin's projections, Sb's valence shell holds 1.65 s and 3.68 p electrons, of which the p orbital along the axis of Vzz holds 1.38 electrons, and the two across it 1.15 each on average. These counts move charge from anions to cations, so they compare only between sites with like neighbours, and to about 0.03 electron. In our tests such counts followed large changes of a gradient, but not always those of about 10%. In a few test crystals an s electron was worth about −19 mm/s of shift, and a p electron +1.", "The remaining notes are on the crystal's structure and ground state.", "In r²SCAN+rVV10, a gap as narrow as this crystal's is often half the real one, or less."]}, "run_times": {"this_property": ["r²SCAN+rVV10 single point with electric field gradients (6 atoms, 225 k-points): 27 s on 4 vCPUs (Intel Xeon).", "r²SCAN+rVV10 single point (6 atoms, 225 k-points): 30 s on 4 vCPUs (Intel Xeon).", "Together these used 3.8 vCPU-minutes."]}}